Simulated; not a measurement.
{"formula": "LiAl(NH2)4", "space_group": "P2_1/c", "property": "point defect", "of": {"defect": "Si on Al's site"}, "method": {"name": "r²SCAN+rVV10 supercell at one k-point, searched from several starting structures in PBEsol, corrected for its size, and set against HSE06's band edges", "program": "VASP 6.6.1, with our DFT code for the band edges and the permittivity, and pydefect 0.10.1 for the correction"}, "notes": ["Charges from +1 to −1 were calculated, in a supercell of 112 atoms whose images lie 10.1 Å apart. There, at one mean-value k-point, away from Γ, VASP relaxed twelve defect structures with PBEsol, and then, with r²SCAN+rVV10, the best at each charge that the defect held. A relaxation stops, often at its first step in the second functional, once it is predicted to gain under 4 meV more in the first or 8 meV in the second, and that gain is counted. One that runs out of steps may have up to 50 meV left. The size correction (after Kumagai and Oba) uses a static permittivity of 3.7 to 4.4 by axis.", "The remaining notes are on the crystal's structure and ground state.", "The gap in r²SCAN+rVV10 is typically 20 to 30% too narrow, by our tests."], "caution": "Some of these results are doubtful; see the notes after them.", "structure": {"cell": {"a": 7.173, "b": 7.07, "c": 11.601, "beta": 126.99}, "sites": [["Li", "4e", 0.1507, 0.0384, 0.3772], ["Al", "4e", 0.3631, 0.7373, 0.3569], ["N", "4e", 0.2063, 0.5404, 0.2252], ["N", "4e", 0.2578, 0.7409, 0.969], ["N", "4e", 0.2618, 0.5381, 0.75], ["N", "4e", 0.3113, 0.2382, 0.017], ["H", "4e", 0.1023, 0.6953, 0.4274], ["H", "4e", 0.1421, 0.5592, 0.6422], ["H", "4e", 0.2088, 0.5474, 0.1385], ["H", "4e", 0.2368, 0.2498, 0.5686], ["H", "4e", 0.2461, 0.115, 0.9605], ["H", "4e", 0.2525, 0.0942, 0.7633], ["H", "4e", 0.3657, 0.7203, 0.5742], ["H", "4e", 0.3913, 0.038, 0.2605]], "relaxed_in": "r²SCAN+rVV10", "starting_structure": "a calculated one from the Open Quantum Materials Database"}, "values": {"host_band_gap_eV": 5.01, "stable_charges": [1, 0], "further_charges_may_be_stable": true, "transition_levels": [{"charges": "+1/0", "above_valence_band_eV": null, "below_conduction_band_eV": null}], "formation_energy_with_fermi_level_at_valence_band_top_eV": {"+1": -2.36, "0": null, "-1": 7.53}, "formation_energy_with_fermi_level_in_mid_gap_eV": 0.14, "growth_for_these_energies": {"chemical_potentials_from_elements_at_0_K_eV": {"Si": -2.07, "Al": -2.33}, "in_equilibrium_with": ["N₂ gas at 1000 K and 1 bar", "solid AlN from the Materials Project", "solid LiNH₂ from the Materials Project", "solid LiSi₂N₃ from the Materials Project"]}}, "ground_state": {"method": "r²SCAN+rVV10", "program": "our DFT code", "energy_above_hull_meV_per_atom": 0, "magnetic_order": "none"}, "notes_on_the_results": {"notes": ["Aligned by the mean electrostatic potential, HSE06's valence-band top lies 0.69 eV below r²SCAN+rVV10's, and its conduction-band bottom 0.38 eV above r²SCAN+rVV10's, whose gap is 3.94 eV with the supercell's settings. Unless it is said below, a deep level stays put while those edges move, so its depth changes by that edge's shift.", "The level (+1/0) isn't settled: at a charge of 0, no state was found that holds its electron, but with a calculated band mass of 0.49 free-electron masses that would be bound too tightly for a hydrogen-like model. Whatever that state's energy, the charges +1 and −1 cross 4.94 eV above the valence-band top and 0.06 eV below the conduction-band bottom, so the donor level is at least that deep. It isn't known whether the defect can turn negative.", "At a charge of +1, it has 4 N at 1.73 Å, where Al had 4 N at 1.87 Å.", "At a charge of −1 it or the atoms near it can rearrange, but the best such structure that was found misses being stable by 0.13 eV where it comes nearest: it has 3 N at 1.81 to 1.84 Å, where Al had 4 N at 1.87 Å (of which 1 N is now 3.22 Å away), and lies 0.5 Å off the site, and one N atom has moved 1.3 Å away from the defect's site.", "By these energies the crystal can't form from H₂ and N₂ at 1000 K and 1 bar (−0.71 eV for H and −1.03 eV for N), so the growth that needs the least of those gases is taken, whether or not it is the best.", "These further numbers aren't settled. With a calculated band mass of 0.49 free-electron masses, a hydrogen-like model would bind the electron at a charge of 0 by roughly 0.4 eV, though it doesn't hold for so tight an orbit.", "These numbers aren't settled, and are only for information. With the Fermi level at the valence-band top, the formation energy came out at 2.40 eV or less at a charge of 0. A bound isn't a run's energy, but that of the next charge with a weakly bound carrier added.", "With the Fermi level less than 2.36 eV above the valence-band top its energy is below zero, so it would form until it had pushed the Fermi level back.", "Only the nearest neighbours are listed, so longer bonds may be left out. HSE06 often makes so wide a gap too narrow, by a few tenths of an eV or, in the widest, by over 2 eV, so levels may lie further from one edge or both than is given, and one just inside the true gap may be missed. The edges' error also passes into the formation energies of charged states, and of those with a shallow or localised carrier.", "The remaining notes are on the crystal's structure and ground state.", "Learned potentials relaxed some other structures of this formula and put them higher, and DFT didn't calculate them, so one may still be lower."], "on_the_method": {"known_error": "Twenty donors' levels were 0.15 eV from measured ones on average, but the seven deeper than 0.1 eV were 0.4 off and the worst 1.4; formation energies were 0.5 eV off for Schottky and Frenkel pairs, nearly all in halides, and a like calculation of neutral oxygen vacancies was 0.8 eV off."}}, "run_times": {"this_property": ["Our DFT code, r²SCAN single point, 2 runs (56 atoms): 7 s (96 k-points) and 12 s (24 k-points) on 16 vCPUs.", "Our DFT code, r²SCAN single point with band energies, 3 runs (56 atoms): from 5 s (24 k-points, bands at 5 k-points) to 14 s (48 k-points, bands at 4 k-points) on 16 vCPUs, summing to 28 s.", "Our DFT code, HSE06 single point (56 atoms, 12 k-points): 1.9 min on 16 vCPUs (Intel Xeon).", "Our DFT code, r²SCAN DFPT Γ-point phonons, permittivity and Born charges with their ground state (56 atoms, 24 k-points, further k-points of its own for the field's response): 1.9 min on 16 vCPUs (Intel Xeon).", "pydefect, finite-size charge corrections, 11 runs: 2 to 3 s each on 4 vCPUs (AMD EPYC), summing to 23 s.", "Its runs, timed or not, include those on the perfect crystal, and any on an element, but not those behind its hull of competing phases."]}}